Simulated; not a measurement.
{"formula": "Zr4Mo2Ga3C3", "space_group": "C2/c", "property": "electric field gradients and quadrupole couplings", "method": {"name": "r²SCAN", "program": "dft", "known_error": "In our tests on 74 crystals, 83 quadrupole couplings of various elements lay typically 10% from the measured ones, and within 25% four times in five, though small ones can be far off."}, "notes": ["The gradients are for atoms at rest. Vzz is the tensor's principal value of largest size. A coupling is the size of eQVzz/h, for the isotope's tabulated quadrupole moment Q (Stone, IAEA, INDC(NDS)-0833, 2021). A site's number counts its element's sites in the structure's order."], "caution": "Some of these results are doubtful; see the notes after them.", "structure": {"cell": {"a": 9.674, "b": 5.6, "c": 13.935, "beta": 103.47}, "sites": [["Zr", "8f", 0.1158, 0.0798, 0.0976], ["Zr", "8f", 0.2155, 0.0862, 0.4024], ["Mo", "8f", 0.0608, 0.4135, 0.9209], ["Ga", "4e", 0, 0.8589, 0.25], ["Ga", "8f", 0.1385, 0.4469, 0.2487], ["C", "4c", 0.25, 0.25, 0], ["C", "8f", 0.0818, 0.2544, 0.5001]], "relaxed_in": "r²SCAN", "starting_structure": "a calculated one from the Open Quantum Materials Database"}, "values": {"sites": {"Zr1": {"Vzz_1e21_V_per_m2": -1.83, "asymmetry": 0.82, "isotope": "91Zr", "quadrupole_coupling_size_MHz": 7.79, "highest_NQR_line_MHz": 2.12}, "Zr2": {"Vzz_1e21_V_per_m2": -1.52, "asymmetry": 0.81, "isotope": "91Zr", "quadrupole_coupling_size_MHz": 6.48, "highest_NQR_line_MHz": 1.77}, "Mo": {"Vzz_1e21_V_per_m2": -0.95, "asymmetry": 0.95, "isotope": "95Mo", "quadrupole_coupling_size_MHz": 0.507, "highest_NQR_line_MHz": 0.135}, "Ga1": {"Vzz_1e21_V_per_m2": -12.9, "asymmetry": 0.57, "Vzz_axis": "at 90° to its shortest bond (to Ga)", "isotope": "69Ga", "quadrupole_coupling_size_MHz": 53.5, "highest_NQR_line_MHz": 28.2}, "Ga2": {"Vzz_1e21_V_per_m2": -13.1, "asymmetry": 0.52, "Vzz_axis": "at 89° to its shortest bond (to Ga)", "isotope": "69Ga", "quadrupole_coupling_size_MHz": 54.2, "highest_NQR_line_MHz": 28.3}, "C1": {"Vzz_1e21_V_per_m2": 0.53, "asymmetry": 0.9}, "C2": {"Vzz_1e21_V_per_m2": 0.4, "asymmetry": 0.2}}}, "ground_state": {"method": "r²SCAN", "program": "dft", "energy_above_hull_meV_per_atom": 26, "magnetic_order": "none"}, "notes_on_the_results": {"notes": ["By Löwdin's projections, Ga1's p orbital along the axis of Vzz holds 0.99 electrons, and the two across it 0.68 each on average; Ga2's p orbital along the axis of Vzz holds 1.00 electrons, and the two across it 0.68 each on average. These counts move charge from anions to cations, so they compare only between sites with like neighbours, and to about 0.03 electron. In our tests such counts followed large changes of a gradient, but not always those of about 10%.", "At Zr1, Zr2, Mo, C1 and C2, a coarser mesh of k-points may change the gradient by up to a quarter, or by 0.04 × 10²¹ V/m² where it is small.", "Where the asymmetry is near 1, Vzz's sign and axis say little."]}, "run_times": {"this_property": ["r²SCAN single point with electric field gradients, 2 runs (24 atoms): 51 s (243 k-points) and 76 s (576 k-points) on 16 vCPUs (Intel Xeon).", "r²SCAN single point (24 atoms, 243 k-points): 55 s on 16 vCPUs (Intel Xeon).", "Together these used 49 vCPU-minutes."]}}